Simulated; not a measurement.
{"formula": "Co7NiP4", "space_group": "Pm", "property": "altermagnetism and spin splitting", "method": {"name": "r²SCAN", "program": "dft", "known_error": "Its classing of a given order agreed with a second analysis for all 137 antiferromagnets in our tests, so it is as sure as the calculated order and structure."}, "notes": ["The remaining notes are on the crystal's structure and ground state.", "r²SCAN puts the magnetic metals Cr, Fe and Co too low in energy beside many of their compounds, so one that has been made can seem unstable, most of all where that element is among its competing phases.", "r²SCAN's large moments can open a gap in a chalcogenide or pnictide of Fe, Co or Ni that is really a metal, as FeSe is, though a real gap may also be over twice as wide.", "r²SCAN can choose the wrong magnetic order, or give one to a crystal that really has none."], "structure": {"cell": {"a": 5.741, "b": 3.438, "c": 6.462, "beta": 89.64}, "sites": [["Co", "1a", 0, 0, 0], ["Co", "1a", 0.0895, 0, 0.5974], ["Co", "1a", 0.4726, 0, 0.8326], ["Co", "1a", 0.5927, 0, 0.2294], ["Co", "1b", 0.3165, 0.5, 0.0995], ["Co", "1b", 0.4143, 0.5, 0.4984], ["Co", "1b", 0.8048, 0.5, 0.7304], ["Ni", "1b", 0.92, 0.5, 0.3238], ["P", "1a", 0.2128, 0, 0.2894], ["P", "1a", 0.7093, 0, 0.5417], ["P", "1b", 0.1842, 0.5, 0.7882], ["P", "1b", 0.6957, 0.5, 0.0413]], "relaxed_in": "r²SCAN", "starting_structure": "a calculated one from the Materials Project"}, "values": {"is_altermagnet": false, "largest_spin_moment_within_a_sphere_μB": 1.34}, "ground_state": {"method": "r²SCAN", "program": "dft", "energy_above_hull_meV_per_atom": 40, "magnetic_order": "antiferromagnetic"}, "notes_on_the_results": {"notes": ["In the calculated order, spins are parallel out to 2.91 Å, and opposed in all of the Co1–Co3 pairs at 3.22 Å and in none of the Co1–Co1 pairs at 3.44 Å. That leaves out the Co atoms with smaller moments. An element's sites are numbered as they come in the structure. The real crystal's pattern can be another.", "It isn't an altermagnet, since a translation takes one spin's atoms to the other's, which makes the two spins' bands the same at every k-point. None of the orders that were searched is one.", "The remaining notes are on the crystal's structure and ground state.", "Against the structure on which the magnetic orders were first compared, the lowest one's relaxation shifts atoms by up to 0.09 Å."]}}